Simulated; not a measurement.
{"subject": "InN with O on 6.25% of the N sites (2.0×10²¹ cm⁻³)", "series": ["Dopants on 6.25% of the N sites of InN (2.0×10²¹ cm⁻³)", "O on N in InN"], "host": {"name": "InN", "space_group": "P6_3mc", "conventional_vectors_ang": {"a": [1.774, 3.072, 0.0], "b": [1.774, -3.072, 0.0], "c": [0.0, 0.0, -5.722]}, "about": "Its lattice was relaxed beforehand in our DFT code, with r²SCAN.", "conduction_edge_at": "Γ", "valence_edge_at": "Γ"}, "cell": {"about": "One neutral dopant in a periodic cell with the undoped lattice, so the dopants form an ordered array, all of them substitutional, with no pairs, clusters or compensating defects. It doesn't show whether so much can be dissolved, or how much of it would be active in a real sample. In particular, one neutral dopant can't form a negative DX centre by taking another's electron.", "formula": "In16N15O", "nearest_dopants_apart_ang": 7.1, "vectors_ang": [[3.547, -6.144, 0.0], [-3.547, -6.144, 0.0], [0.0, 0.0, -11.444]]}, "structure": {"method": "r²SCAN in VASP 6.6.1 (our patched build), on a k-mesh of 4×4×4, shifted off Γ, with our own optimiser. PBEsol first relaxed 6 starts with no symmetry in a cell of 72 atoms: the dopant on its site, with its neighbours moved out or in, with a bond broken in either of two ways, and shaken. r²SCAN then relaxed the lowest few there, each with the symmetry that it nearly had, and the best once more with no symmetry and a bond stretched. The lowest, and up to three others that might be lower at this concentration, were then relaxed in this cell. A form with less symmetry is taken only if it's lower by about 0.03 eV. In r²SCAN, a dopant whose valence differs from the replaced atom's began with a moment, and unless one is given lost it, or was lower without it. A hybrid's own relaxation, which wasn't run, might trap a carrier that this leaves free.", "site": "N site, beside 4 In", "point_group": "3m", "keeps_the_site's_symmetry": true, "dopant's_move_ang": 0.02, "bonds_ang": ["In 2.217", "In 2.217", "In 2.217", "In 2.234"], "the_replaced_atom's_bonds_ang": ["In 2.161", "In 2.161", "In 2.161", "In 2.171"], "atoms_near_the_dopant_ang": ["O 0.000 0.000 0.000", "In 0.000 2.097 0.722", "In -1.816 -1.048 0.722", "In 1.816 -1.048 0.722", "In 0.000 0.000 -2.234", "N 0.000 2.050 -2.833", "N -1.775 -1.025 -2.833", "N 1.775 -1.025 -2.833", "N 0.000 2.042 2.866", "N -1.768 -1.021 2.866", "N 1.768 -1.021 2.866", "N 1.782 3.068 0.005", "N -1.782 3.068 0.005", "N 3.547 0.009 0.005"]}, "lattice_strain": {"method": "r²SCAN in VASP 6.6.1 (our patched build): the doped cell's stress, less the undoped cell's and corrected for the plane waves' cutoff and the forces left on its atoms, over the host's stiffness. This is the strain that would free the cell, to first order, averaged over the dopant's orientations. It includes the free carriers' own effect. The bands below are at the undoped lattice, and the gap's further change is the undoped host's under this strain, in r²SCAN.", "known_error": "Against measured lattices, for 17 dopants in Si, Ge, diamond, GaAs, GaSb and two oxides, the median error in the strain over the dopants' density was 0.25 Å³, or 9%, with every sign right, which passed our check. In those oxides, Nb's in SrTiO₃ was 1% too large, and Sn's in In₂O₃ 37% too small. It has no layered host.", "mean_linear_strain_percent": 0.215, "by_axis_percent": {"across c": 0.173, "along c": 0.299}, "linear_strain_over_the_dopants'_density_ang3": 1.07}, "bands": {"method": "Each method is a self-consistent run in VASP 6.6.1 (our patched build) on the structure above, with a Gaussian smearing of 0.08 eV and no spin–orbit coupling. Our own script unfolds its orbitals by projecting them on the host's Bloch states. A doped cell's band edge is where most of the weight of the host's edge state has gone, so the dopant's own states may lie in the gap beyond it. Where the dopant splits degenerate states, an edge or valley is the mean of those that fold onto one k-point of the cell. Changes are from the same cell with no dopant, and an edge's own shift is against the mean potential at the cores of the host's atoms beyond the dopant's neighbours. A share on an atom is that of the weight within all the atoms' spheres. Carriers count as free where over half of their orbital (or 35%, if that gives a whole number of them) lies on the host's few states nearest the edge, or nearly all on its nearest dozen, and the edge itself holds some. Two filled orbitals that share one such state evenly count as one. The plane waves reach 430 eV, with the PAW files In_d_GW, N_GW and O_GW. The undoped host's Fermi surface for that many carriers comes from fine k-meshes of its primitive cell, in the same method, at 0 K, and gives the rigid bands' values. The unfolded band's shift and slope at one pair of k-points then give the values with the dopant, and those with the same carriers in a uniform background in its place. Those points lie away from the array's Bragg planes, on HSE06's surface for the nearest of 0.5, 1, 2 or 3 carriers in the cell. An ordered array also slows an orbital just by mixing in the host's states that it folds nearby, as a random alloy wouldn't. So the slope is divided by that which the same mixture of up to 14 of the nearest would have in the rigid bands. The Fermi level and the edges keep the array's repulsion between those states, except among nearly level ones, whose mean is taken. The optical mass is ne²/ε₀ωp², with ωp unscreened, so a measured plasma edge lies lower by about √ε∞. It has no enhancement by phonons. None of these functionals has the carriers' dynamical screening, which narrows a real doped crystal's gap, and only the hybrid has part of their exchange. The absorption edge is the lowest vertical transition that the carriers don't block, whether or not it's allowed, with no excitons or band tails. The band that holds no carriers is taken to shift as its edge does. The array folds host states near the conduction edge onto each other, and the dopant's self-consistent potential mixes them. The scattering potential is the root-mean-square matrix element between those that first become nearly level, about 1.44 eV from the edge and 0.55 Å⁻¹ apart, times the cell's volume. Where a second band is nearly level at the same wavevector, the mean includes the element with it too, which may be zero by symmetry. In the Born approximation the rate of scattering between them goes as its square. It isn't a mobility, and says nothing of scattering between other states. It's left out where the dopant mixes them strongly with further levels.", "known_error": "The masses missed our check against measured plasma energies: for 10 pairs of host and dopant, HSE06's median error was 32%, and the meta-GGAs' 19 to 34%. In HSE06, Mo in In₂O₃ got no mass, and counts as a miss. P in Ge was within 1%, Sn in In₂O₃ about 10% too light, C in GaAs 45% too heavy, and Nb in SrTiO₃ 65% too light. Two labs' masses for Al in ZnO themselves differ by a factor of 1.8. The rise of the absorption edge, or of the Fermi level over the valence edge, missed our check: for 10 donors in oxides and GaN, HSE06's was always above the measured one, by a median of 0.24 eV, or 82%, and the meta-GGAs' by 0.23 to 0.29 eV. It had the right order in 39 of the 41 pairs of one lab's samples that differ by over 0.05 eV. The gap's narrowing by carriers missed our check: for Si in β-Ga₂O₃ and Zn in GaAs, HSE06 gave only about 12% of that inferred from measurements, and the meta-GGAs about 5%. In our tests on F in ZnO and Al in Si, a cutoff of 620 eV with finer grids moved the meta-GGAs' change of gap, Fermi level and mass by at most 1%. For Al in 54 atoms of Si, a finer k-mesh moved HSE06's by 3%, 1% and under 1%. The array's shape matters. For 147 dopants in two shapes of cell, scaled to one concentration, r²SCAN's change of gap differed by a median of 0.012 eV (28% of it), and for one in ten by over 0.04 eV, or more than its own size. Between two shapes of cell, for 120 donors and acceptors in r²SCAN, the dopant's effect on the Fermi level differed by a median of 0.006 eV (2% of its depth), and for one in ten by over 0.04 eV (9%). Its effect on the mass differed by under 4% of the mass for nine in ten.", "HSE06, a screened hybrid": {"k_mesh": "3×3×3, through Γ", "spin": "It was run without spin.", "outcome": "Each dopant gives 1 free electron to the host's conduction band, or 2.0×10²¹ cm⁻³.", "undoped_gap_eV": 0.668, "gap_change_eV": -0.31, "conduction_edge": {"shift_eV": -0.397, "weight_kept_percent": 97, "on_the_dopant_percent": 2.7}, "valence_edge": {"shift_eV": -0.087, "weight_kept_percent": 89, "on_the_dopant_percent": 0.5}, "free_electrons": {"with_the_dopant": {"fermi_level_above_the_conduction_edge_eV": 2.127, "fermi_level_above_the_valence_edge_eV": 2.485, "absorption_edge's_rise_eV": 2.101, "optical_mass_in_electron_masses": 0.51, "unscreened_plasma_energy_eV": 2.33}, "undoped_in_a_uniform_background": {"gap_change_eV": -0.182, "fermi_level_above_the_conduction_edge_eV": 2.175, "absorption_edge's_rise_eV": 2.277, "optical_mass_in_electron_masses": 0.513, "unscreened_plasma_energy_eV": 2.32}, "undoped_with_rigid_bands": {"fermi_level_above_the_conduction_edge_eV": 2.099, "absorption_edge's_rise_eV": 2.382, "optical_mass_in_electron_masses": 0.522, "optical_mass_by_axis": {"across c": 0.536, "along c": 0.496}, "unscreened_plasma_energy_eV": 2.3, "states_at_the_fermi_level_per_eV_cm3": 2.7e+21}}, "band_at_the_fermi_surface": {"slope_over_the_undoped_band's": 1.02, "with_only_the_seven_nearest_put_down_to_the_array": 1.02, "with_the_array's_own_slowing": 1.0, "weight_kept_percent": 94, "on_the_dopant_percent": 4.9, "mostly_in_its_shell": "p", "on_the_replaced_atom_when_undoped_percent": 3.8}, "scattering_potential_for_electrons_eV_ang3": 45.0}, "r²SCAN, a meta-GGA": {"k_mesh": "6×6×6, shifted off Γ", "spin": "It was run without spin.", "outcome": "Each dopant gives 1 free electron to the host's conduction band, or 2.0×10²¹ cm⁻³.", "undoped_gap_eV": 0.069, "conduction_edge": {"note": "It isn't well defined, since this method nearly closes the host's gap, so that it mixes with a valence state of the same symmetry."}, "valence_edge": {"shift_eV": -0.074, "weight_kept_percent": 89, "on_the_dopant_percent": 0.5}, "free_electrons": {"with_the_dopant": {"fermi_level_above_the_valence_edge_eV": 1.929, "absorption_edge's_rise_eV": 2.126, "optical_mass_in_electron_masses": 0.575, "unscreened_plasma_energy_eV": 2.19}, "undoped_in_a_uniform_background": {"fermi_level_above_the_conduction_edge_eV": 2.067, "absorption_edge's_rise_eV": 2.298, "optical_mass_in_electron_masses": 0.577, "unscreened_plasma_energy_eV": 2.19}, "undoped_with_rigid_bands": {"fermi_level_above_the_conduction_edge_eV": 2.065, "absorption_edge's_rise_eV": 2.33, "optical_mass_in_electron_masses": 0.575, "optical_mass_by_axis": {"across c": 0.59, "along c": 0.549}, "unscreened_plasma_energy_eV": 2.19, "states_at_the_fermi_level_per_eV_cm3": 3e+21}, "rigid_bands'_change_with_spin_orbit_coupling": {"fermi_level's_depth_eV": -0.002, "optical_mass_percent": 0}}, "band_at_the_fermi_surface": {"slope_over_the_undoped_band's": 1.0, "with_only_the_seven_nearest_put_down_to_the_array": 1.0, "with_the_array's_own_slowing": 0.98, "weight_kept_percent": 94, "on_the_dopant_percent": 4.7, "mostly_in_its_shell": "p", "on_the_replaced_atom_when_undoped_percent": 3.7}}, "TASK, a meta-GGA made for band gaps": {"k_mesh": "6×6×6, shifted off Γ", "spin": "It was run without spin.", "outcome": "Each dopant gives 1 free electron to the host's conduction band, or 2.0×10²¹ cm⁻³.", "undoped_gap_eV": 0.585, "gap_change_eV": -0.22, "conduction_edge": {"shift_eV": -0.296, "weight_kept_percent": 97, "on_the_dopant_percent": 2.7}, "valence_edge": {"shift_eV": -0.076, "weight_kept_percent": 88, "on_the_dopant_percent": 0.5}, "free_electrons": {"with_the_dopant": {"fermi_level_above_the_conduction_edge_eV": 2.041, "fermi_level_above_the_valence_edge_eV": 2.406, "absorption_edge's_rise_eV": 2.093, "optical_mass_in_electron_masses": 0.524, "unscreened_plasma_energy_eV": 2.3}, "undoped_in_a_uniform_background": {"gap_change_eV": -0.103, "fermi_level_above_the_conduction_edge_eV": 2.095, "absorption_edge's_rise_eV": 2.263, "optical_mass_in_electron_masses": 0.525, "unscreened_plasma_energy_eV": 2.29}, "undoped_with_rigid_bands": {"fermi_level_above_the_conduction_edge_eV": 2.061, "absorption_edge's_rise_eV": 2.332, "optical_mass_in_electron_masses": 0.524, "optical_mass_by_axis": {"across c": 0.539, "along c": 0.498}, "unscreened_plasma_energy_eV": 2.3, "states_at_the_fermi_level_per_eV_cm3": 2.7e+21}}, "band_at_the_fermi_surface": {"slope_over_the_undoped_band's": 1.0, "with_only_the_seven_nearest_put_down_to_the_array": 1.0, "with_the_array's_own_slowing": 0.98, "weight_kept_percent": 94, "on_the_dopant_percent": 4.8, "mostly_in_its_shell": "p", "on_the_replaced_atom_when_undoped_percent": 3.9}, "scattering_potential_for_electrons_eV_ang3": 39.0}, "LAK, a meta-GGA made for gaps and bonding": {"k_mesh": "6×6×6, shifted off Γ", "spin": "It was run without spin.", "outcome": "Each dopant gives 1 free electron to the host's conduction band, or 2.0×10²¹ cm⁻³.", "undoped_gap_eV": 0.349, "gap_change_eV": -0.189, "conduction_edge": {"shift_eV": -0.26, "weight_kept_percent": 96, "on_the_dopant_percent": 2.4}, "valence_edge": {"shift_eV": -0.072, "weight_kept_percent": 88, "on_the_dopant_percent": 0.5}, "free_electrons": {"with_the_dopant": {"fermi_level_above_the_conduction_edge_eV": 1.986, "fermi_level_above_the_valence_edge_eV": 2.146, "absorption_edge's_rise_eV": 2.057, "optical_mass_in_electron_masses": 0.555, "unscreened_plasma_energy_eV": 2.23}, "undoped_in_a_uniform_background": {"gap_change_eV": -0.041, "fermi_level_above_the_conduction_edge_eV": 2.031, "absorption_edge's_rise_eV": 2.249, "optical_mass_in_electron_masses": 0.556, "unscreened_plasma_energy_eV": 2.23}, "undoped_with_rigid_bands": {"fermi_level_above_the_conduction_edge_eV": 2.016, "absorption_edge's_rise_eV": 2.275, "optical_mass_in_electron_masses": 0.556, "optical_mass_by_axis": {"across c": 0.568, "along c": 0.532}, "unscreened_plasma_energy_eV": 2.23, "states_at_the_fermi_level_per_eV_cm3": 2.9e+21}}, "band_at_the_fermi_surface": {"slope_over_the_undoped_band's": 1.0, "with_only_the_seven_nearest_put_down_to_the_array": 1.0, "with_the_array's_own_slowing": 0.98, "weight_kept_percent": 93, "on_the_dopant_percent": 4.7, "mostly_in_its_shell": "p", "on_the_replaced_atom_when_undoped_percent": 3.7}, "scattering_potential_for_electrons_eV_ang3": 39.0}, "agreement": "The methods agree on the number of free carriers. At the undoped lattice the gap narrows in HSE06, TASK and LAK. Against the rigid bands', the optical mass changes by no more than 8% in HSE06, r²SCAN, TASK and LAK."}, "run_times": ["PBEsol relaxation of a doped cell in VASP, 6 runs (72 atoms): 296 to 579 s each on 8 vCPUs (AMD EPYC, Intel Xeon).", "r²SCAN relaxation of a doped cell in VASP, 2 runs (72 atoms): 1,708 to 5,971 s each on 32 vCPUs (AMD EPYC).", "r²SCAN relaxation of a doped cell in VASP (32 atoms): 584 s on 16 vCPUs (AMD EPYC).", "r²SCAN bands of the doped cell in VASP (32 atoms): 673 s on 16 vCPUs (AMD EPYC).", "r²SCAN stress of the doped cell in VASP (32 atoms): 1,637 s on 16 vCPUs (Intel Xeon).", "r²SCAN stress of the undoped cell in VASP (32 atoms): 768 s on 16 vCPUs (AMD EPYC).", "r²SCAN bands of the undoped cell in VASP (32 atoms): 674 s on 16 vCPUs (AMD EPYC).", "r²SCAN bands of the undoped cell with carriers in a uniform background in VASP (32 atoms): 602 s on 16 vCPUs (AMD EPYC).", "TASK bands of the doped cell in VASP (32 atoms): 779 s on 16 vCPUs (AMD EPYC).", "TASK bands of the undoped cell in VASP (32 atoms): 733 s on 16 vCPUs (Intel Xeon).", "TASK bands of the undoped cell with carriers in a uniform background in VASP (32 atoms): 827 s on 16 vCPUs (Intel Xeon).", "LAK bands of the doped cell in VASP (32 atoms): 607 s on 16 vCPUs (AMD EPYC).", "LAK bands of the undoped cell in VASP (32 atoms): 592 s on 16 vCPUs (AMD EPYC).", "LAK bands of the undoped cell with carriers in a uniform background in VASP (32 atoms): 503 s on 16 vCPUs (AMD EPYC).", "HSE06 bands of the doped cell in VASP (32 atoms): 3,895 s on 32 vCPUs (AMD EPYC).", "HSE06 bands of the undoped cell in VASP (32 atoms): 4,806 s on 32 vCPUs (AMD EPYC).", "HSE06 bands of the undoped cell with carriers in a uniform background in VASP (32 atoms): 5,052 s on 32 vCPUs (AMD EPYC)."]}